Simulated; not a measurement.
{"formula": "Ta5S8", "space_group": "P6_3/mmc", "property": "surface energy and work function", "of": {"face": "(1 0 -1 1)", "terminations": ["half a plane of S, with Ta at 0.22 Å, 2 S at 0.44 Å, 2 S at 1.31 Å and 4 Ta at 1.56 Å beneath it as cut", "half a plane of S, with 2 S at 0.87 Å and 4 Ta at 1.11 Å beneath it as cut"]}, "method": {"name": "r²SCAN on a slab", "program": "dft", "known_error": "In our r²SCAN tests on four faces of Fe and Ni, work functions were 0.25 to 1.0 eV too low, and Fe's mean surface energy matched measurement; other magnets' are untested."}, "notes": ["The slab was started in the crystal's magnetic order, and no other was tried at the face.", "The surface stress is rough: in our test on one face of a metal, it went from 0.8 to 1.9 N/m with the mesh and the thickness.", "The moments are sizes, for each element's outermost atoms, however deep those lie. Each is within a sphere whose radius is about 0.4 of its atom's shortest bond, so a change in that bond at the face changes the value by that alone.", "The cut leaves half of one plane on each side, and a face that ends in a whole plane can have very different values.", "The cut breaks 14.2 Ta–S (2.48 to 2.50 Å) and 9.8 Ta–Ta (3.15 to 3.42 Å) bonds per nm², for the two new faces together.", "The slab's two sides differ, so its energy and stress are their means, and any pair of numbers is in the order of the terminations.", "The slab is bare and stoichiometric. A learned potential (PET-OMat) chose its cut and starting positions, from which r²SCAN relaxed it, with its middle held. A reconstruction may have been missed, and no other thickness was tried.", "The values leave out spin–orbit coupling.", "The remaining notes are on the crystal's structure and ground state.", "The magnetic orders were compared without spin–orbit coupling, which is strong on Ta, and can change which is lowest.", "r²SCAN can give a metal moments that are too large, or that the real one lacks, and can choose the wrong order."], "caution": "Some of these results are doubtful; see the notes after them.", "values": {"mean_surface_energy_J_per_m2": 1.19, "work_function_eV": [4.97, 4.5], "mean_tensile_surface_stress_averaged_over_directions_N_per_m": 1.0, "outer_atoms_move_out_from_slab_middle_A": [{"S": 0.11}, {"S": 0.56}], "moment_within_spheres_of_topmost_atoms_μB": [{"Ta": 0.01}, {"Ta": 0.07}], "their_moment_within_spheres_in_the_crystal_μB": [{"Ta": 0.69}, {"Ta": 0.01}]}, "structure": {"cell": {"a": 6.633, "c": 12.581}, "sites": [["Ta", "2a", 0, 0, 0], ["Ta", "2b", 0, 0, 0.25], ["Ta", "6h", 0.4948, 0.9896, 0.25], ["S", "4f", "1/3", "2/3", 0.1233], ["S", "12k", 0.1671, 0.3342, 0.6247]], "relaxed_in": "r²SCAN", "starting_structure": "a guess, made by putting other elements into another crystal's structure, and relaxing or resizing it with learned potentials", "slab": {"atoms": 52, "thickness_A": 10.5, "surface_cell": {"a": 6.63, "b": 14.22, "gamma": 76.5}}}, "ground_state": {"method": "r²SCAN", "program": "dft", "energy_above_hull_meV_per_atom": 0, "magnetic_order": "ferromagnetic"}, "notes_on_the_results": {"notes": ["Relaxing forms new Ta–S bonds of 2.40 Å in place of severed ones.", "It moves S atoms by up to 2.3 Å, so the values are of a face that has rearranged, and may no longer end as it was cut.", "Another cut of this face gives 1.3 J/m², as the mean of its two sides.", "The remaining notes are on the crystal's structure and ground state.", "Only estimates put some other structures of this formula higher, so one may still be lower. They rest partly on a stored DFT result in the DFT code's r²SCAN+rVV10, shifted by a fit to the scale of the DFT code's r²SCAN, and partly on a structure that a learned potential relaxed, and DFT didn't."]}, "run_times": {"this_property": ["The learned potential PET-OMat, first guess at the structure, which DFT may not use (26 atoms): 12 s on 4 vCPUs (AMD EPYC).", "The learned potential PET-OMat, screening and relaxations of candidate slabs, 4 runs: from 48 s (at most 96 atoms, 1 face) to 5.2 min (at most 161 atoms, 9 faces) on 16 vCPUs (Intel Xeon), summing to 8.5 min.", "r²SCAN relaxation in a fixed cell, 6 runs (spin-polarised, cell with vacuum): from 37 s (26 atoms, 36 k-points, 5 steps) to 11 min (52 atoms, 18 k-points, 9 steps) on 16 vCPUs, summing to 26 min.", "r²SCAN single point, 9 runs (spin-polarised): from 53 s (26 atoms, 81 k-points, cell with vacuum) to 3.9 min (52 atoms, 270 k-points) on 16 vCPUs, summing to 23 min.", "Together these used 15 vCPU-hours.", "These runs were for 5 cuts of its faces together."]}}